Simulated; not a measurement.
{"title": "Further dissociation, on bare Rh(111): first WCl₅ dissociates at its bond to Cl; and in this step the fragment gives Cl to the face", "sort": "further dissociation", "process": "Steps of this sort occur in chemical vapour and atomic layer deposition. These molecules and this surface are one of many combinations that were calculated for comparison, and need not be a working process.", "equation": "WCl₄* → WCl₃* + Cl*", "notation": "A star marks what is bound to the surface.", "surface": "bare Rh(111), carrying the product of WCl₅ → WCl₄* + Cl*. Its W atom is bonded to four Rh of the face's own", "molecules": ["WCl₅, tungsten pentachloride"], "series": [{"series": "on several surfaces: first WCl₅ dissociates at its bond to Cl; and in this step the fragment gives Cl to the face", "what_changes": "the surface", "here": "bare Rh(111)"}, {"series": "on bare Rh(111): first MCl₅ dissociates at its bond to Cl; and in this step the fragment gives Cl to the face", "what_changes": "the central atom M", "here": "W"}, {"series": "on bare Rh(111): WCl₅ loses one Cl after another, the first as it arrives from the gas", "what_changes": "the number of ligands already lost", "here": 1}], "method": {"slab": "The slab was cut from the bulk crystal, with 4 atomic layers. The lowest 2 are held at the bulk's places. The cell has r²SCAN+rVV10's own lattice constants. For this record DFT relaxed all but the 32 held atoms of the slab's 70 (Rh₆₄WCl₅), in a periodic cell of 10.71 by 10.71 Å at 120° (0.99 nm²) that is 22.5 Å high.", "dft": "Plane-wave PAW DFT in our DFT code, with a cutoff of 510 eV (around which the plane waves fade out), a 3×3 mesh of k-points centred on Γ, Gaussian smearing of 0.2 eV and a dipole correction. Structures were converged on r²SCAN+rVV10's own forces, to 0.03 eV/Å unless a doubt says otherwise, by our optimiser, in which a learned potential only chooses the next point. Each energy is then a single point with a search for lower electronic states, magnetic ones included. That search keeps the metal's magnetic order.", "search": "Paths were searched with the potential PET-MAD (PET-MAD-S 1.6, learned from r²SCAN without spin), with D3(BJ) added. From 12 choices of reacting atoms it relaxed 205 poses with the bonds half made, tried to climb from 24 of them to saddles, and drove the bonds from 20 other starts, and found 37 paths, repeats included. The choices were of these sorts: towards a Rh atom bonded to one Cl, nine Rh and one W; towards a Rh atom bonded to nine Rh; towards a Rh atom bonded to nine Rh and one W. A second learned potential made 151 further searches for saddles. The path that is given began as the second potential's proposal. 8 of the lowest paths were then tried in DFT. The record gives one that runs downhill from the gas if there is one, and otherwise the lowest, preferring those without side reactions. Each saddle has a negative curvature in DFT, and was followed down on both sides. A lower path, or another reaction altogether, may exist.", "zero_point_terms": "They are harmonic, from the vibrations of 7 atoms at and around the reacting bonds, with all the others held. Each is for r²SCAN+rVV10's own states, and needn't suit a method whose value is between others.", "warnings": "The optimiser's points go through the program's interface for dynamics, which can warn of a trajectory's energy whenever the search jumps to an unrelated structure. A real change of electronic state at a given structure shows against its single point, and is then listed as a doubt."}, "known_errors": ["This sort of step hasn't been checked against measurements. Where 17 of our saddles' energies from the gas were set against experiments, mostly for small molecules on silicon and metals, r²SCAN+rVV10 was off by 0.38 eV on average (70% of their mean size), and too low in 16. On the same structures the error was 0.30 eV (55%) in rev-vdW-DF2, 0.28 eV (51%) in RPBE.", "In 97 random steps of this kind, searched with one potential, a second search with twice the tries found a path more than 0.1 eV lower, or one with no barrier, in 16, where barriers averaged 0.9 eV. Three slower ones hadn't ended, and neither search can find a mechanism that wasn't among its routes.", "On our structures, mostly of non-metals, VASP's single points repeated 133 of r²SCAN+rVV10's barriers to 0.008 eV on average (1% of their mean size), and 159 reaction energies to 0.012 eV (1%). A finer k-mesh moved such values by under 0.01 eV on average (under 1%), and by 0.17 eV at most.", "Energies are electronic ones, extrapolated to no smearing, with no zero-point, thermal or entropy terms and no spin–orbit coupling. They hold for this slab and coverage, and the slab's size wasn't varied for this case."], "doubts": ["Some of these results are doubtful; see the notes after them."], "reacting_bonds": {"site_and_mechanism": "towards a Rh atom bonded to one Cl, nine Rh and one W", "bonds_to_break": ["W65–Cl70"]}, "outcome": "Two saddles were found on the path.", "values": [{"quantity": "barrier", "definition": "The energy of saddle 1 less that of the surface before the step. It's the path's largest rise from a minimum to a later saddle. The path itself starts 0.05 eV above the latter, and no barrier between those two was calculated.", "eV": {"r²SCAN+rVV10": 0.19, "rev-vdW-DF2": 0.21, "RPBE": 0.26}, "agreement": "The slab's 2 methods with dispersion span 0.02 eV, or 11% of r²SCAN+rVV10's value.", "zero_point_term_to_add_eV": {"r²SCAN+rVV10": -0.01}}, {"quantity": "reverse barrier", "definition": "The energy of saddle 1 less that of the path's end. It's the largest such rise on the way back from the path's end.", "eV": {"r²SCAN+rVV10": 0.26, "rev-vdW-DF2": 0.25, "RPBE": 0.28}, "agreement": "The slab's 2 methods with dispersion span 0.01 eV, or 4% of r²SCAN+rVV10's value.", "zero_point_term_to_add_eV": {"r²SCAN+rVV10": -0.01}}, {"quantity": "reaction energy", "definition": "The energy of the path's end less that of the surface before the step. It's negative where the step releases energy. The product is the minimum in which this path ends, and may not be the lowest.", "eV": {"r²SCAN+rVV10": -0.07, "rev-vdW-DF2": -0.04, "RPBE": -0.01}, "zero_point_term_to_add_eV": {"r²SCAN+rVV10": 0.0}}, {"quantity": "reaction energy to the lowest product found", "definition": "The same equation's energy, to the lowest product of a separate search over sites and conformers, which a learned potential proposed and DFT relaxed. No path to that product was calculated. This case's series take this value. Its route or site, before it relaxed: towards a Rh atom bonded to nine Rh. In it W65 is bonded to Rh51, Cl69, Cl68, Rh50, Cl70, Rh62 and Rh55; Cl66 is bonded to Rh59, Rh58 and Rh63.", "eV": {"r²SCAN+rVV10": -0.26, "rev-vdW-DF2": -0.19, "RPBE": -0.08}}], "rate_constants": {"about": "log₁₀ of rates in s⁻¹ over one saddle at one site, by harmonic transition-state theory. Each takes its method's energies, and r²SCAN+rVV10's quantum vibrations of the atoms that the zero-point terms cover, with those under 50 cm⁻¹ raised to that. The spread is that of the methods with dispersion. It isn't the whole error, since tunnelling, other paths, anharmonic motion and the other atoms' entropy are left out. None is given where a barrier is too low for the theory, or from a molecule that the method binds by under 3kT. They haven't been checked against measurements, and aren't rates of growth or etching.", "tables": [{"of": "From the surface before the step over saddle 1.", "rates": [{"celsius": 100, "log10_per_second": {"r²SCAN+rVV10": 10.2, "rev-vdW-DF2": 9.9, "RPBE": 9.1}, "spread_in_decades": 0.3}, {"celsius": 200, "log10_per_second": {"r²SCAN+rVV10": 10.7, "rev-vdW-DF2": 10.5, "RPBE": 9.9}, "spread_in_decades": 0.2}, {"celsius": 300, "log10_per_second": {"r²SCAN+rVV10": 11.1, "rev-vdW-DF2": 10.9, "RPBE": 10.4}, "spread_in_decades": 0.2}, {"celsius": 400, "log10_per_second": {"r²SCAN+rVV10": 11.3, "rev-vdW-DF2": 11.1, "RPBE": 10.7}, "spread_in_decades": 0.2}]}, {"of": "Backwards from the path's end over saddle 1.", "rates": [{"celsius": 100, "log10_per_second": {"r²SCAN+rVV10": 9.0, "rev-vdW-DF2": 9.1, "RPBE": 8.8}, "spread_in_decades": 0.1}, {"celsius": 200, "log10_per_second": {"r²SCAN+rVV10": 9.8, "rev-vdW-DF2": 9.8, "RPBE": 9.6}, "spread_in_decades": 0.0}, {"celsius": 300, "log10_per_second": {"r²SCAN+rVV10": 10.2, "rev-vdW-DF2": 10.3, "RPBE": 10.1}, "spread_in_decades": 0.1}, {"celsius": 400, "log10_per_second": {"r²SCAN+rVV10": 10.6, "rev-vdW-DF2": 10.6, "RPBE": 10.4}, "spread_in_decades": 0.0}]}]}, "notes": ["In rev-vdW-DF2 the atoms' moments differ much from r²SCAN+rVV10's in the surface before the step, saddle 1, saddle 2 and the path's end.", "In RPBE the atoms' moments differ much from r²SCAN+rVV10's in the surface before the step, saddle 1, saddle 2 and the path's end."], "states": {"about": "All of these are r²SCAN+rVV10's, unless a key names another method. An atom's number is its place in the cell, and a bonded neighbour is any atom within about 1.3 times the sum of the covalent radii, which at a saddle can be a mere contact. Energies count from the surface before the step, with any arriving gas far away. An imaginary wavenumber is from DFT's curvature along a direction that the optimiser's model gave, so its size is a lower limit. Atoms' moments are Hirshfeld's. A d band's centre is taken from 10 eV below the Fermi level to 5 eV above. The dipole is the whole cell's, and is positive where its positive end is on top.", "in_order": [{"state": "the surface before the step", "is": "a minimum", "energy_eV": 0.0, "lengths_Å": {"W65–Cl70": 2.42}, "bonded_neighbours_Å": {"W65": "Cl69 2.29, Cl66 2.39, Cl70 2.42, Cl68 2.44, Rh51 2.30, Rh50 2.69, Rh62 2.75", "Cl70": "W65 2.42, Rh50 2.43"}, "bader_charges_e": {"W65": 1.75, "Cl70": -0.49}, "moments_muB": {"cell": 2.32, "W65": 0.27, "Cl70": -0.01}, "work_function_eV": 5.23, "d_band_centres_from_the_fermi_level_eV": {"W65": -0.97}, "cell's_moment_by_method_muB": {"r²SCAN+rVV10": 2.3, "rev-vdW-DF2": 0.0, "RPBE": 0.0}, "dipole_e_Å": -0.01}, {"state": "the path's start", "is": "a minimum", "energy_eV": 0.05, "lengths_Å": {"W65–Cl70": 2.41}, "other_bonds_since_the_reactants": "Rh55–W65 formed, and Rh62–W65 parted"}, {"state": "saddle 1", "is": "a saddle", "energy_eV": 0.19, "lengths_Å": {"W65–Cl70": 3.07}, "imaginary_wavenumber_per_cm": 31, "bonded_neighbours_Å": {"W65": "Rh51 2.25, Rh50 2.57, Rh55 2.76, Rh62 3.29, Cl69 2.30, Cl68 2.35, Cl66 2.39", "Cl70": "Rh50 2.47, Rh49 2.49, Rh54 2.51"}, "bader_charges_e": {"W65": 1.68, "Cl70": -0.45}, "moments_muB": {"cell": 2.56, "W65": 0.11, "Cl70": -0.02}, "work_function_eV": 5.22, "dipole_e_Å": 0.0, "other_bonds_since_the_reactants": "Rh49–Cl70, Rh54–Cl70 and Rh55–W65 formed"}, {"state": "intermediate 1", "is": "a minimum", "energy_eV": 0.15, "lengths_Å": {"W65–Cl70": 3.52}, "other_bonds_since_the_reactants": "Rh49–Cl70 and Rh54–Cl70 formed"}, {"state": "saddle 2", "is": "a saddle", "energy_eV": 0.16, "lengths_Å": {"W65–Cl70": 3.64}, "imaginary_wavenumber_per_cm": 60, "bonded_neighbours_Å": {"W65": "Rh51 2.26, Rh50 2.45, Rh62 2.74, Rh55 3.26, Cl69 2.31, Cl66 2.37, Cl68 2.39", "Cl70": "Rh49 2.38, Rh54 2.45, Rh50 2.70"}, "bader_charges_e": {"W65": 1.65, "Cl70": -0.42}, "moments_muB": {"cell": 2.73, "W65": 0.08, "Cl70": -0.02}, "work_function_eV": 5.36, "dipole_e_Å": -0.08, "other_bonds_since_the_reactants": "Rh49–Cl70 and Rh54–Cl70 formed"}, {"state": "the path's end", "is": "a minimum", "energy_eV": -0.07, "lengths_Å": {"W65–Cl70": 4.58}, "bonded_neighbours_Å": {"W65": "Rh51 2.29, Rh50 2.40, Rh62 2.79, Rh55 3.18, Cl69 2.32, Cl66 2.36, Cl68 2.40", "Cl70": "Rh53 2.42, Rh49 2.44, Rh54 2.49"}, "bader_charges_e": {"W65": 1.64, "Cl70": -0.41}, "moments_muB": {"cell": 2.49, "W65": 0.07, "Cl70": -0.02}, "work_function_eV": 5.43, "dipole_e_Å": -0.12, "other_bonds_since_the_reactants": "Rh49–Cl70, Rh53–Cl70, Rh54–Cl70 and Rh60–Cl67 formed, and Rh50–Cl70 and Rh53–Cl67 parted"}]}, "structures": {"about": "Positions in Å of the reacting groups and the atoms that hold them, with the vacuum along +z. The slab is periodic in its plane, so two bonded atoms may be printed a cell apart. The minima and saddles are r²SCAN+rVV10's.", "the path's start": "Rh49 5.35 -3.12 12.48; Rh50 4.04 -0.81 12.59; Rh51 2.66 1.58 12.57; Rh53 8.00 -3.07 12.52; Rh54 6.74 -0.78 12.49; Rh55 5.39 1.55 12.68; Rh62 1.32 -0.78 12.57; W65 3.51 0.90 14.60; Cl66 1.58 -0.54 14.94; Cl68 5.59 2.00 15.04; Cl69 2.52 2.33 16.08; Cl70 4.73 -1.16 14.90", "saddle 1": "Rh49 5.35 -3.14 12.51; Rh50 4.02 -0.80 12.56; Rh51 2.62 1.63 12.59; Rh53 8.03 -3.08 12.51; Rh54 6.76 -0.77 12.52; Rh55 5.38 1.56 12.66; Rh62 1.32 -0.79 12.58; W65 3.46 0.80 14.50; Cl66 1.88 -0.93 14.97; Cl68 5.52 1.76 15.09; Cl69 2.42 2.01 16.15; Cl70 5.39 -1.59 14.46", "saddle 2": "Rh49 5.36 -3.14 12.52; Rh50 4.04 -0.80 12.66; Rh51 2.62 1.67 12.54; Rh53 8.03 -3.09 12.50; Rh54 6.74 -0.78 12.52; Rh55 5.39 1.57 12.57; Rh62 1.30 -0.77 12.64; W65 2.94 0.49 14.44; Cl66 1.37 -1.19 15.01; Cl68 5.08 1.42 14.95; Cl69 2.20 1.68 16.27; Cl70 5.74 -1.85 14.48", "the path's end": "Rh49 5.35 -3.10 12.54; Rh50 4.06 -0.82 12.60; Rh51 2.64 1.65 12.57; Rh53 8.03 -3.08 12.51; Rh54 6.71 -0.78 12.52; Rh55 5.39 1.52 12.56; Rh62 1.31 -0.78 12.61; W65 3.08 0.39 14.42; Cl66 1.36 -1.11 15.00; Cl68 5.31 1.13 14.93; Cl69 2.54 1.58 16.34; Cl70 6.73 -2.39 14.42"}, "notes_on_the_results": {"doubts": ["In r²SCAN+rVV10 this slab is slightly lower with weak magnetic moments, which are probably an artefact of the functional.", "By the path's end, Rh60–Cl67 formed too. The equation doesn't show that, and the energies include it."]}, "run_times": ["search for the lowest product with the learned potential PET-MAD and D3(BJ), 2 runs (70 atoms): 218 to 416 s each on 16 vCPUs (Intel Xeon).", "first guesses at the step's saddles with the learned potential PET-MAD and D3(BJ), 2 runs (70 atoms): 227 to 267 s each on 16 vCPUs (AMD EPYC, Intel Xeon).", "relaxations with a learned potential, and not DFT, 2 runs (70 atoms): 27 to 42 s each on one shared H100.", "checks of the proposed structures with the learned potential PET-MAD and D3(BJ), 3 runs (70 atoms): 11 to 49 s each on 8 vCPUs (AMD EPYC, Intel Xeon).", "r²SCAN+rVV10 relaxation in our DFT code, with the learned potential PET-MAD choosing the steps, 11 runs (64 to 70 atoms): 109 to 2,213 s each on 16 vCPUs (AMD EPYC, Intel Xeon).", "r²SCAN+rVV10 single point in our DFT code, with a search for lower electronic states, 16 runs (64 to 70 atoms): 333 to 1,765 s each on 16 vCPUs (AMD EPYC, Intel Xeon).", "r²SCAN+rVV10 relaxation of a molecule in our DFT code, with the learned potential PET-MAD choosing the steps (6 atoms): 114 s on 8 vCPUs (AMD EPYC).", "r²SCAN+rVV10 single point of a molecule in our DFT code, with a search for lower electronic states (6 atoms): 55 s on 8 vCPUs (AMD EPYC).", "search for the step's paths with the learned potential PET-MAD and D3(BJ) (70 atoms): 1,342 s on 16 vCPUs (AMD EPYC).", "searches for saddles and their ends with a learned potential, and not DFT, 3 runs (70 atoms): 12 to 40 s each on one shared H100.", "turning groups about their bonds, with no energies: 2 s on 4 vCPUs (AMD EPYC).", "r²SCAN+rVV10 search for saddles and their ends in our DFT code, with the learned potential PET-MAD choosing the steps (70 atoms): 35,311 s on 16 vCPUs (Intel Xeon).", "rev-vdW-DF2 single point in our DFT code, with a search for lower electronic states, 2 runs (70 atoms): 373 to 487 s each on 16 vCPUs (Intel Xeon).", "RPBE single point in our DFT code, with a search for lower electronic states, 2 runs (70 atoms): 257 to 472 s each on 16 vCPUs (Intel Xeon, Intel Xeon 6975P-C).", "rev-vdW-DF2 single points on 3 structures in our DFT code, with a search for lower electronic states (70 atoms): 1,219 s on 16 vCPUs (Intel Xeon).", "RPBE single points on 3 structures in our DFT code, with a search for lower electronic states (70 atoms): 962 s on 16 vCPUs (Intel Xeon 6975P-C).", "r²SCAN+rVV10 force constants by finite differences in our DFT code, 4 runs (70 atoms): 2,124 to 6,447 s each on 16 vCPUs (AMD EPYC, AMD EPYC 9755, Intel Xeon)."]}